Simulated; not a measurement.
{"formula": "Sc2Se3", "space_group": "R-3m", "property": "band gap", "method": {"name": "HSE06, without phonons or spin–orbit coupling, but for the values that name the coupling", "program": "dft", "known_error": "In our tests on 150 semiconductors to which it gave 1 to 4 eV, HSE06 missed the measured gap by 0.3 eV on average, and was up to about 1 eV too narrow in ionic ones."}, "notes": ["HSE06's band edges were sought on its k-mesh, at points where the ground state's bands lie at or near their edges, and where its own levels pointed to a narrower gap. So a place that symmetry doesn't fix is usually taken from those bands, and is only rough.", "Coordinates of k are in the reciprocal axes of the conventional cell."], "caution": "The crystal's structure or ground state is in some doubt; see the notes after the results.", "structure": {"cell": {"a": 3.857, "c": 29.752}, "sites": [["Sc", "6c", 0, 0, 0.2737], ["Se", "3a", 0, 0, 0], ["Se", "6c", 0, 0, 0.4379]], "relaxed_in": "r²SCAN+rVV10", "starting_structure": "a calculated one from the Open Quantum Materials Database"}, "values": {"band_gap_eV": 2.04, "gap_type": "indirect", "valence_top_at": "near k = (0.09, 0.08, 0)", "conduction_bottom_at": "zone-boundary point k = (0, 0.5, 1)", "least_direct_gap_eV": 2.72, "least_direct_gap_at": "near k = (0.15, 0, 0.14)", "band_gap_with_spin_orbit_eV": 2.01}, "measured": ["Measured on Sc2Se3 (Fddd): band gap 2.13 eV."], "ground_state": {"method": "r²SCAN+rVV10", "program": "dft", "energy_above_hull_meV_per_atom": 84, "band_gap_eV": 1.55, "magnetic_order": "none"}, "notes_on_the_results": {"notes": ["The gap with spin–orbit coupling is HSE06's, less the 0.03 eV that the coupling takes from the gap in r²SCAN on this structure.", "The remaining notes are on the crystal's structure and ground state.", "The crystal lies 84 meV per atom above another structure of this formula, one from the Materials Project in space group Fddd."]}, "run_times": {"this_property": ["HSE06 single point with band energies (5 atoms, 100 k-points, bands at 4 k-points): 12 s on 16 vCPUs (AMD EPYC).", "r²SCAN single point, 2 runs (5 atoms): 6 s (100 k-points) and 9 s (432 k-points) on 4 vCPUs (AMD EPYC).", "r²SCAN single point with band energies, 4 runs (5 atoms, 100 k-points): from 6 s (bands at 19 k-points) to 9 s (bands at 61 k-points) on 4 vCPUs (AMD EPYC), summing to 29 s.", "r²SCAN+SOC single point with band energies (5 atoms, 100 k-points, with a search for the band edges over many further k-points): 9 s on 16 vCPUs (AMD EPYC).", "Together these used 8.5 vCPU-minutes.", "Of these, the runs added for a study of the band edges with spin–orbit coupling (methods run: r²SCAN, r²SCAN+SOC) used 5.3 vCPU-minutes.", "A calculation may also rest on runs that weren't added for it."]}}